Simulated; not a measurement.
{"formula": "HfTiGe", "space_group": "I4/mmm", "property": "altermagnetism and spin splitting", "method": {"name": "r²SCAN", "program": "dft", "known_error": "Its classing of a given order agreed with a second analysis for all 137 antiferromagnets in our tests, so it is as sure as the calculated order and structure."}, "notes": ["The values leave out spin–orbit coupling.", "The remaining notes are on the crystal's structure and ground state.", "r²SCAN can give a metal moments that are too large, or that the real one lacks, and can choose the wrong order."], "structure": {"cell": {"a": 3.805, "c": 14.711}, "sites": [["Hf", "4e", 0, 0, 0.1787], ["Ti", "4c", 0, 0.5, 0], ["Ge", "4e", 0, 0, 0.3679]], "relaxed_in": "r²SCAN", "starting_structure": "a calculated one from the Alexandria database"}, "values": {"is_altermagnet": false, "largest_spin_moment_within_a_sphere_μB": 0.71}, "ground_state": {"method": "r²SCAN", "program": "dft", "energy_above_hull_meV_per_atom": 7, "magnetic_order": "antiferromagnetic"}, "notes_on_the_results": {"notes": ["In the calculated order, spins are parallel out to 6.02 Å, and opposed in all of the Ti–Ti pairs at 7.36 Å and in none at 7.61 Å. The real crystal's pattern can be another.", "It isn't an altermagnet, since a translation takes one spin's atoms to the other's, which makes the two spins' bands the same at every k-point. None of the orders that were searched is one.", "The remaining notes are on the crystal's structure and ground state.", "The crystal lies 7 meV per atom above another structure of this formula, one from OQMD in space group P-62m."]}}